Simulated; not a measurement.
{"formula": "Cs2LaCeSe4", "space_group": "P-3m1", "property": "effective masses", "method": {"name": "r²SCAN+rVV10 without spin–orbit coupling or phonons, as the bare bands' conductivity masses, averaged over each edge's carriers at 300 K", "program": "The DFT code and BoltzTraP2 26.3.1"}, "notes": ["A carrier's mass is the harmonic mean over directions.", "The distance to the next band is the least at one k-point, among the states within 0.1 eV of the edge.", "The masses are averaged over magnetic domains.", "The moments are held in their order, which a real crystal may have lost at 300 K. Another order, even of nearly the same energy, can halve or double a heavy mass.", "Values are capped at 50 mₑ. A heavier mass is only rough, and the interpolation's noise can make it far too light.", "The remaining notes are on the crystal's structure and ground state.", "r²SCAN leaves the 4f electron of trivalent Ce at the Fermi level, which can make an insulator a metal. A partly filled 4f shell has several states in r²SCAN, and a calculation can end in one that is up to 0.1 eV per atom above the lowest.", "r²SCAN+rVV10 can choose the wrong magnetic order, or give one to a crystal that really has none."], "caution": "Some of these results are doubtful; see the notes after them.", "structure": {"cell": {"a": 4.427, "c": 16.613}, "sites": [["Cs", "2d", "1/3", "2/3", 0.2511], ["La", "1a", 0, 0, 0], ["Ce", "1b", 0, 0, 0.5], ["Se", "2d", "1/3", "2/3", 0.5953], ["Se", "2d", "1/3", "2/3", 0.9024]], "relaxed_in": "r²SCAN+rVV10", "starting_structure": "a calculated one from the Open Quantum Materials Database"}, "values": {"electron_mass_mₑ": 6.2, "electron_masses_by_direction_mₑ": {"in the ab plane": 5.7, "along c": 7.4}, "electron_density_of_states_mass_mₑ": 5.5, "effective_density_of_conduction_states_at_300_K_per_cm3": 3.2e+20, "distance_to_the_next_conduction_band_of_its_spin_eV": 0.0, "hole_mass_mₑ": "over 50", "hole_masses_by_direction_mₑ": {"in the ab plane": "over 50", "along c": "over 50"}, "hole_density_of_states_mass_mₑ": 16, "effective_density_of_valence_states_at_300_K_per_cm3": 1.7e+21, "distance_to_the_next_valence_band_of_its_spin_eV": 1.54}, "ground_state": {"method": "r²SCAN+rVV10", "program": "dft", "energy_above_hull_meV_per_atom": 0, "magnetic_order": "antiferromagnetic", "kind_of_order_is_decided_in_this_method": false}, "notes_on_the_results": {"notes": ["Holes: 77 mₑ in the ab plane and over 100000 along c, with a harmonic mean of 120. Their density-of-states mass, with all bands and valleys, is 16.5 mₑ. At the edge's own wavevector, the next band of its spin lies 1.86 eV lower. Among the states within 0.1 eV of the edge, that vertical distance falls to about 1.54 eV.", "The gap of these bands, 0.96 eV, is well under HSE06's, 2.97, so their edges may be other states than the real ones, or have other shapes.", "The conduction band may be cerium's 4f, which r²SCAN misplaces.", "The magnetic cell is twice as large as the crystal's primitive cell. That folds the bands, so the next band can be the same one, brought from another wavevector.", "The remaining notes are on the crystal's structure and ground state.", "The magnetic order is undecided, since the lowest states are too close to rank with confidence.", "Beside the open 4f shell of trivalent Ce, the gap in r²SCAN+rVV10 usually opens at the 4f levels, and one of this size was typically a third of HSE06's in our tests."], "on_the_method": {"known_error": "We have no test on magnets or on bands as narrow as its electrons' and holes', whose masses depend strongly on the functional, and whose real carriers often hop as small polarons."}}, "run_times": {"this_property": ["r²SCAN+rVV10 single point with band energies, 7 runs (16 atoms, 150 k-points, spin-polarised): from 45 s (bands at 1 k-point) to 13 min (bands at 320 k-points) on 16 vCPUs (AMD EPYC), summing to 34 min.", "BoltzTraP2, band interpolation and Boltzmann transport (16 atoms, 16 bands, 460 irreducible k-points): 13 s on 4 vCPUs (AMD EPYC).", "Together these used 9.0 vCPU-hours."]}}